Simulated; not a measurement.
{"material": "amorphous Al₄₁B₃₇Mg₂₂ oxide", "family": "silicate glasses and oxynitrides", "design": {"base": "Al", "second": "Mg", "second_percent": 22, "third": "B", "third_percent": 37, "fourth": null, "fourth_percent": 0, "nitrogen": 0}, "nominal_atomic_percent": {"Al": 17.15, "B": 15.48, "Mg": 9.21, "O": 58.16}, "method": "One cell of this glass, which learned potentials quenched from the melt and DFT then relaxed. One cell's values scatter about the glass's. Springs kept the hot anions from pairing. So fast a quench leaves more disorder than a real glass has, and the composition may really crystallise or unmix. VASP then calculated the cells in r²SCAN+rVV10 at one k-point, without spin. A learned potential proposes how the ions follow a strain or a field, and directions in which it slides are pinned. That can leave one cell's modulus a fifth too high. The moduli are Voigt's averages, an upper bound. Neighbours are counted within 1.32 times the cation's usual distance to its three nearest anions, and their means are over the cations. The mean bond length averages each kind of bond's median. The formation energy is from the elements' crystals and molecules, with no correction. The electrons' responses are plain r²SCAN's. The spectrum is of independent electrons on a finer mesh, with the empty bands raised by HSE06's shift. Tauc's line is fitted where α is 30,000 to 200,000 per cm, and no gap is given where it ends well below the cells' lowest transitions. The index is at 633 nm, from ε∞ in a finite field, with that spectrum's dispersion.", "check_against_measurements": {"summary": "Against measurements on dense films and bulk glasses of oxides and oxynitrides, this method's mean error, and its root-mean-square error in a change, were: density 1% low and 5% (45 cases); Young's modulus 18% low and 21% (29 cases); index 1% high and 3% (34 cases); dielectric constant κ 3% low and 37% (76 cases); Tauc gap 13% low and 23% (31 cases, and 1 with no value). Over amorphous materials of all sorts, they were 1% high and 2% for 50 bond lengths, and 1% high and 13% for 53 coordination numbers. No formation energy or thermal conductivity was compared.", "properties": {"density": {"bar": "met", "least_change_taken_as_resolved": "12%"}, "Young's modulus": {"bar": "missed, with an error in a change of 21% (23% among films), against a bar of 11% and 64% for predicting no change", "least_change_taken_as_resolved": "26%"}, "refractive index": {"bar": "missed, with an error in a change of 4.1% among films, against a bar of 3.5% and 19% for predicting no change", "least_change_taken_as_resolved": "7%"}, "dielectric constant κ": {"bar": "missed, with an error in a change of 37% (45% among films), against a bar of 15% and 90% for predicting no change", "least_change_taken_as_resolved": "57%"}, "Tauc gap": {"bar": "missed, with an error in a change of 23%, against a bar of 9% and 39% for predicting no change", "least_change_taken_as_resolved": "26%"}, "mean bond length": {"bar": "missed, with an error in a change of 2.7% among films, against a bar of 2% and 22% for predicting no change", "least_change_taken_as_resolved": "4%"}, "mean coordination number": {"bar": "missed, with an error in a change of 13% (15% among films), against a bar of 10% and 69% for predicting no change", "least_change_taken_as_resolved": "17%"}}}, "atoms_in_the_cell": {"Al": 17, "B": 15, "Mg": 9, "O": 57}, "density_g_per_cm3": 2.652, "youngs_modulus_gpa": 103.417, "mean_coordination": 3.951, "mean_bond_length_angstrom": 1.728, "formation_energy_ev_per_atom": -2.904, "static_dielectric_constant": 5.923, "refractive_index": 1.594, "tauc_gap_ev": 6.093, "bulk_modulus_gpa": 68.119, "shear_modulus_gpa": 41.467, "electronic_dielectric_constant": 2.505, "hse06_gap_between_levels_at_gamma_ev": 5.777, "failures": [], "structure_from_the_learned_potential": {"cubic_cell_side_angstrom": 10.355, "positions_angstrom": {"Al": [[4.797, 3.727, 9.478], [0.004, 4.131, 8.055], [6.077, 1.303, 8.475], [5.74, 1.893, 3.501], [9.291, 9.914, 6.383], [8.527, 2.347, 10.076], [1.83, 8.279, 5.248], [2.295, 9.614, 2.503], [7.874, 9.116, 3.256], [9.391, 7.449, 1.237], [4.007, 3.89, 4.82], [1.102, 1.438, 1.233], [8.714, 1.78, 2.359], [4.377, 8.034, 0.779], [1.681, 5.332, 5.891], [1.955, 0.281, 6.532], [1.426, 8.561, 10.308]], "B": [[3.82, 6.17, 4.501], [1.902, 2.189, 9.006], [3.625, 4.918, 7.285], [9.472, 8.868, 8.977], [8.108, 0.866, 4.923], [0.363, 3.774, 2.767], [5.153, 9.498, 2.984], [6.495, 3.518, 1.298], [6.491, 2.918, 6.005], [8.711, 6.203, 7.427], [6.385, 7.084, 7.581], [7.56, 5.533, 2.324], [2.597, 1.682, 3.989], [4.125, 5.758, 0.798], [5.546, 8.976, 9.032]], "Mg": [[9.267, 3.265, 5.337], [6.865, 5.668, 5.203], [3.502, 0.336, 9.323], [9.588, 6.481, 4.348], [4.139, 7.724, 6.735], [3.316, 3.039, 1.639], [7.529, 9.919, 0.388], [1.678, 6.504, 2.605], [6.953, 5.77, 10.049]], "O": [[6.446, 1.977, 6.952], [5.787, 9.034, 0.027], [3.63, 7.445, 4.819], [2.707, 5.299, 4.295], [8.819, 8.518, 10.196], [9.77, 1.581, 0.825], [6.382, 3.871, 10.194], [3.202, 3.945, 6.388], [2.882, 9.167, 6.478], [1.65, 8.41, 3.49], [8.065, 9.814, 4.931], [4.677, 4.77, 8.108], [1.324, 9.954, 1.079], [6.475, 4.733, 2.071], [9.137, 7.988, 2.913], [7.922, 5.757, 3.585], [4.644, 2.033, 9.189], [7.809, 2.882, 1.329], [8.603, 6.377, 6.107], [2.104, 0.976, 2.881], [2.895, 6.076, 7.141], [2.357, 1.382, 5.248], [5.469, 2.602, 1.89], [5.25, 10.077, 8.309], [4.957, 5.4, 4.539], [3.166, 8.73, 9.993], [8.965, 1.31, 5.878], [0.745, 7.258, 0.938], [3.394, 2.747, 3.608], [0.311, 5.093, 3.093], [4.032, 9.189, 2.168], [8.189, 6.122, 1.194], [7.467, 6.495, 8.215], [0.562, 9.686, 5.893], [6.011, 7.033, 6.327], [1.278, 3.209, 1.896], [7.544, 1.68, 3.965], [0.458, 8.872, 8.91], [0.386, 4.153, 6.286], [2.041, 1.112, 8.109], [3.385, 6.584, 1.601], [8.717, 9.279, 7.895], [0.871, 6.826, 5.433], [7.409, 1.079, 9.574], [8.129, 0.093, 2.153], [9.797, 2.86, 3.372], [9.721, 5.782, 8.209], [7.433, 3.864, 5.851], [5.097, 0.305, 3.66], [2.34, 1.794, 10.327], [5.456, 7.76, 8.396], [5.463, 2.839, 4.995], [5.172, 6.467, 0.259], [9.113, 3.173, 8.731], [1.475, 3.42, 8.772], [6.208, 8.65, 2.914], [3.814, 4.472, 0.45]]}}, "structure_relaxed_by_dft": {"cubic_cell_side_angstrom": 10.312, "positions_angstrom": {"Al": [[4.783, 3.721, 9.422], [0.043, 4.167, 8.057], [6.043, 1.293, 8.416], [5.697, 1.87, 3.489], [9.226, 9.841, 6.357], [8.483, 2.348, 10.042], [1.811, 8.275, 5.232], [2.274, 9.571, 2.474], [7.825, 9.037, 3.256], [9.357, 7.367, 1.229], [3.987, 3.919, 4.759], [1.08, 1.415, 1.215], [8.669, 1.748, 2.371], [4.388, 7.998, 0.792], [1.692, 5.325, 5.871], [1.912, 0.313, 6.501], [1.431, 8.485, 10.245]], "B": [[3.833, 6.207, 4.458], [1.911, 2.216, 8.97], [3.64, 4.936, 7.245], [9.426, 8.785, 8.932], [8.056, 0.858, 4.922], [0.349, 3.753, 2.759], [5.11, 9.439, 3.013], [6.452, 3.473, 1.298], [6.444, 2.907, 5.972], [8.698, 6.202, 7.399], [6.369, 7.068, 7.547], [7.526, 5.461, 2.332], [2.545, 1.705, 3.958], [4.14, 5.724, 0.818], [5.519, 8.932, 9.009]], "Mg": [[9.227, 3.254, 5.345], [6.848, 5.663, 5.191], [3.473, 0.328, 9.27], [9.564, 6.45, 4.334], [4.156, 7.77, 6.686], [3.277, 2.993, 1.591], [7.527, 9.884, 0.376], [1.684, 6.461, 2.608], [6.96, 5.727, 9.986]], "O": [[6.39, 1.922, 6.874], [5.778, 9.005, 0.045], [3.636, 7.477, 4.785], [2.714, 5.326, 4.252], [8.783, 8.443, 10.165], [9.707, 1.539, 0.819], [6.364, 3.845, 10.149], [3.195, 3.971, 6.338], [2.866, 9.176, 6.447], [1.624, 8.383, 3.472], [8.015, 9.755, 4.919], [4.703, 4.763, 8.054], [1.313, 9.893, 1.038], [6.426, 4.67, 2.099], [9.096, 7.924, 2.894], [7.91, 5.688, 3.587], [4.608, 2.034, 9.117], [7.766, 2.846, 1.341], [8.584, 6.36, 6.076], [2.085, 0.976, 2.842], [2.914, 6.098, 7.107], [2.275, 1.415, 5.213], [5.416, 2.543, 1.864], [5.221, 10.027, 8.272], [4.962, 5.423, 4.508], [3.174, 8.67, 9.944], [8.922, 1.295, 5.878], [0.755, 7.187, 0.927], [3.343, 2.769, 3.574], [0.311, 5.069, 3.103], [4.007, 9.16, 2.159], [8.169, 6.028, 1.191], [7.444, 6.456, 8.176], [0.54, 9.641, 5.86], [6.015, 7.063, 6.28], [1.241, 3.196, 1.861], [7.493, 1.671, 3.963], [0.457, 8.797, 8.85], [0.391, 4.157, 6.279], [2.005, 1.132, 8.075], [3.399, 6.552, 1.623], [8.649, 9.192, 7.861], [0.877, 6.81, 5.418], [7.38, 1.082, 9.511], [8.071, 0.067, 2.168], [9.755, 2.826, 3.381], [9.722, 5.82, 8.191], [7.391, 3.857, 5.86], [5.055, 0.285, 3.7], [2.338, 1.795, 10.292], [5.43, 7.716, 8.372], [5.426, 2.858, 4.948], [5.2, 6.429, 0.289], [9.11, 3.22, 8.748], [1.53, 3.466, 8.74], [6.155, 8.571, 2.948], [3.807, 4.447, 0.443]]}}, "run_times": ["melt and quench on the learned potential PET-MAD-S 1.6 (with VASP's single points, to correct its pressure), 6 runs (98 atoms): 2,607 to 5,682 s each on 4 vCPUs (AMD EPYC, Intel Xeon).", "r²SCAN+rVV10 relaxation in VASP, 6 runs (98 atoms): 142 to 637 s each on 16 vCPUs (AMD EPYC, Intel Xeon).", "r²SCAN response to a field in VASP, 4 runs (98 atoms): 345 to 731 s each on 16 vCPUs (AMD EPYC, Intel Xeon).", "r²SCAN+rVV10 force constants in VASP, 4 runs (98 atoms): 357 to 409 s each on 16 vCPUs (AMD EPYC, Intel Xeon).", "r²SCAN+rVV10 elastic constants in VASP, 5 runs (98 atoms): 498 to 904 s each on 16 vCPUs (AMD EPYC, Intel Xeon).", "HSE06 levels in VASP, 4 runs (98 atoms): 83 to 136 s each on 16 vCPUs (AMD EPYC, Intel Xeon).", "r²SCAN optical spectrum in VASP, 4 runs (98 atoms): 215 to 431 s each on 16 vCPUs (AMD EPYC).", "r²SCAN+rVV10 elastic constants in VASP, with no result: 383 s on 16 vCPUs (AMD EPYC)."]}